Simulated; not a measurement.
{"formula": "Sr2ScO3Cl", "space_group": "P4/nmm", "property": "band gap", "method": {"name": "HSE06, without phonons or spin–orbit coupling, but for the values that name the coupling", "program": "dft"}, "values": {"band_gap_eV": 5.48, "gap_type": "indirect", "valence_top_at": "M", "conduction_bottom_at": "Γ", "least_direct_gap_eV": 5.79, "least_direct_gap_at": "Γ", "band_gap_with_spin_orbit_eV": 5.48}, "structure": {"origin_choice": 2, "cell": {"a": 4.08, "c": 14.119}, "sites": [["Sr", "2c", 0.25, 0.25, 0.0958], ["Sr", "2c", 0.25, 0.25, 0.3474], ["Sc", "2c", 0.25, 0.25, 0.7863], ["O", "2c", 0.25, 0.25, 0.926], ["O", "4f", 0.75, 0.25, 0.2366], ["Cl", "2c", 0.25, 0.25, 0.5753]], "relaxed_in": "r²SCAN", "starting_structure": "a calculated one from the Open Quantum Materials Database"}, "ground_state": {"method": "r²SCAN", "program": "dft", "energy_above_hull_meV_per_atom": 0, "band_gap_eV": 4.61, "magnetic_order": "none"}, "notes_on_the_results": {"notes": ["Spin–orbit coupling doesn't change the gap in r²SCAN on this structure, and so is taken not to change HSE06's."], "on_the_method": {"known_error": "In our tests on crystals other than halides to which it gave 4 to 6 eV, HSE06 missed 14 measured band gaps by 0.4 eV on average, nearly always too narrow, and 28 edges of absorption by as much, either way."}}, "run_times": {"this_property": ["HSE06 single point with band energies (14 atoms, 36 k-points, bands at 2 k-points): 19 s on 16 vCPUs (Intel Xeon).", "r²SCAN+SOC single point with band energies (14 atoms, 36 k-points, with a search for the band edges over many further k-points): 13 s on 16 vCPUs (Intel Xeon).", "Together these used 8.5 vCPU-minutes.", "Of these, the runs added for a study of the band edges with spin–orbit coupling (methods run: r²SCAN+SOC) used 3.5 vCPU-minutes.", "A calculation may also rest on runs that weren't added for it."]}}